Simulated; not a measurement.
{"formula": "BN", "space_group": "P6_3mc", "property": "point defect", "of": {"defect": "Si on B's site"}, "method": {"name": "r²SCAN supercell at one k-point, searched from several starting structures in PBEsol, corrected for its size, and set against HSE06's band edges", "program": "VASP 6.6.1, with our DFT code for the band edges and the permittivity, and pydefect 0.10.1 for the correction"}, "notes": ["Charges from +1 to −1 were calculated, in a supercell of 128 atoms whose images lie 9.8 Å apart. There, at one mean-value k-point, away from Γ, VASP relaxed eleven defect structures with PBEsol, and then, with r²SCAN, the best at each charge that the defect held. A relaxation stops, often at its first step in the second functional, once it is predicted to gain under 4 meV more in the first or 8 meV in the second, and that gain is counted. One that runs out of steps may have up to 50 meV left. The size correction (after Kumagai and Oba) uses a static permittivity of 6.7 to 7.2 by axis.", "The remaining notes are on the crystal's structure and ground state.", "The gap in r²SCAN is typically 20 to 30% too narrow, by our tests."], "caution": "Some of these results are doubtful; see the notes after them.", "structure": {"cell": {"a": 2.544, "c": 4.208}, "sites": [["B", "2b", "1/3", "2/3", 0], ["N", "2b", "1/3", "2/3", 0.3746]], "relaxed_in": "r²SCAN", "starting_structure": "a calculated one from the Materials Project"}, "values": {"host_band_gap_eV": 6.53, "stable_charges": null, "transition_levels": [{"charges": "+1/0", "above_valence_band_eV": null, "below_conduction_band_eV": null}], "formation_energy_with_fermi_level_at_valence_band_top_eV": {"+1": -0.27, "0": null}, "formation_energy_with_fermi_level_in_mid_gap_eV": 2.99, "growth_for_these_energies": {"favours_the_defect": "most", "chemical_potentials_from_elements_at_0_K_eV": {"Si": 0.0, "B": -0.36}, "in_equilibrium_with": ["elemental Si", "solid Si₃N₄ from the Materials Project"]}}, "ground_state": {"method": "r²SCAN", "program": "our DFT code", "energy_above_hull_meV_per_atom": 78, "magnetic_order": "none"}, "notes_on_the_results": {"notes": ["Aligned by the mean electrostatic potential, HSE06's valence-band top lies 0.69 eV below r²SCAN's, and its conduction-band bottom 0.12 eV above r²SCAN's, whose gap is 5.72 eV with the supercell's settings. Unless it is said below, a deep level stays put while those edges move, so its depth changes by that edge's shift.", "The level (+1/0) isn't settled: at a charge of 0, the search for a trapped electron found only one that has at most a quarter of its orbital on any one atom, and whose depth this method can't give. Such a carrier can still be a small polaron that one atom shares with its neighbours. By r²SCAN or r²SCAN+rVV10, with the self-interaction taken out, most that we examined had over two thirds of their orbital on seven atoms. Whatever that state's energy, the charges +1 and −1 cross 5.61 eV above the valence-band top and 0.92 eV below the conduction-band bottom, so the donor level is at least that deep.", "At a charge of +1, it has 4 N at 1.68 Å, where B had 4 N at 1.56 Å. At a charge of −1, it has 4 N at 1.68 to 1.76 Å and 2 B at 2.03 Å, where B had 4 N at 1.56 Å.", "These further numbers aren't settled. A state at a charge of 0 isn't counted, since a carrier might trap itself more deeply. If it is counted, then by r²SCAN's own states, at +1, 0 and −1, the metastable (+1/0) lies 0.41 eV below the conduction-band bottom. At a charge of 0 the search for a trapped electron found one that is bound by 0.68 eV, but only 22% of it lies on its leading atom. The distortion that traps the electron costs 1.49 eV, so that its light would peak at 4.36 eV.", "Whether a charge more negative than 0 is stable isn't known, since that turns on an energy that this method can't give.", "These numbers aren't settled, and are only for information. The charges that came out stable are +1 and −1. With the Fermi level at the valence-band top, the formation energy came out at 6.14 eV or less at a charge of 0 and 10.95 eV at −1. A bound isn't a run's energy, but that of the next charge with a weakly bound carrier added. Counted from the valence-band top, the runs put the level (+1/−1) at 5.61 eV.", "N₂ is taken as no richer than at 1000 K and 1 bar, and all else is at 0 K. With the Fermi level less than 0.27 eV above the valence-band top its energy is below zero, so it would form until it had pushed the Fermi level back.", "Only the nearest neighbours are listed, so longer bonds may be left out. HSE06 often makes so wide a gap too narrow, by a few tenths of an eV or, in the widest, by over 2 eV, so levels may lie further from one edge or both than is given, and one just inside the true gap may be missed. The edges' error also passes into the formation energies of charged states, and of those with a shallow or localised carrier.", "The remaining notes are on the crystal's structure and ground state.", "The crystal lies 78 meV per atom above another structure of this formula, a measured one (COD 9008997) in space group P6_3/mmc, whose strongest bonds, judged by their lengths, form layers."], "on_the_method": {"known_error": "Twenty donors' levels were 0.15 eV from measured ones on average, but the seven deeper than 0.1 eV were 0.4 off and the worst 1.4; formation energies were 0.5 eV off for Schottky and Frenkel pairs, nearly all in halides, and a like calculation of neutral oxygen vacancies was 0.8 eV off."}}, "run_times": {"this_property": ["Our DFT code, r²SCAN single point (4 atoms, 486 k-points): 4 s on 4 vCPUs (AMD EPYC).", "Our DFT code, HSE06 single point with band energies, 2 runs (4 atoms, 320 k-points, bands at 1 k-point): 5 to 6 s each on 16 vCPUs (AMD EPYC).", "Our DFT code, r²SCAN single point with band energies (4 atoms, 1,008 k-points, bands at 4 k-points): 5 s on 4 vCPUs (AMD EPYC).", "Our DFT code, r²SCAN DFPT Γ-point phonons, permittivity and Born charges with their ground state (4 atoms, 486 k-points, further k-points of its own for the field's response): 9 s on 4 vCPUs (AMD EPYC).", "pydefect, finite-size charge corrections, 14 runs: 2 to 5 s each on 4 vCPUs (AMD EPYC), summing to 34 s.", "Its runs, timed or not, include those on the perfect crystal, and any on an element, but not those behind its hull of competing phases."]}}